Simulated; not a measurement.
{"formula": "Rb5PdAs2", "space_group": "P6_3/mmc", "property": "orbital make-up of the electronic states", "method": {"name": "r²SCAN+rVV10, with Löwdin's projections of the states", "program": "our DFT code", "known_error": "In our tests on 61 crystals, our DFT code and VASP agreed within 0.05 eV on a centre and 1 point on a share nine times in ten, but another choice of orbitals often changes a share by 10 to 60% of itself, and typically moves a centre by 0.1 eV, or by 0.3 for an early metal's d and 0.7 for a metal's p."}, "notes": ["Our DFT code projects the states on free atoms' orbitals, made orthogonal by Löwdin's method, and our own script averages over energy, so counts and shares are approximate.", "A shell's centre is the mean energy of the middle 80% of its filled states, over all its element's atoms, and its marks are the means around their 10% and 90% points. Its count includes its share of the bonds, so a formally empty shell has one too.", "Energies are from the Fermi level, and states are counted down to −12 eV, or −17 for Rb 4p, As 4s and As 4p. A shell may have gaps between its marks, so its centre is a mean and needn't be a level. Weight in a distant band can pull a mark far out, and the centre too.", "Densities of states are of both spins, and are converged to about 5%, except beside narrow peaks and in dips. Those at the Fermi level are averaged over about 0.1 eV, so beside a steep edge they take in its tail.", "The empty d shell of Rb isn't projected on, though those of Ca, Sr and Ba are. So the other atoms' figures take in part of that weight, and can read up to about a fifth higher than they would beside one of those three.", "The rest of the states lies in shells that aren't named, such as most elements' outer s, or in no orbital, as between the atoms. Most metals' empty p shells aren't projected on, so their neighbours' counts and shares take in part of that weight.", "These states are calculated without spin–orbit coupling, which would split Rb 4p.", "The remaining notes are on the crystal's structure and ground state.", "r²SCAN+rVV10 can give a metal moments that are too large, or that the real one lacks, and can choose the wrong order."], "caution": "The crystal's structure or ground state is in some doubt; see the notes after the results.", "structure": {"cell": {"a": 5.881, "c": 19.706}, "sites": [["Rb", "2c", "1/3", "2/3", 0.25], ["Rb", "4e", 0, 0, 0.1544], ["Rb", "4f", "1/3", "2/3", 0.0502], ["Pd", "2d", "1/3", "2/3", 0.75], ["As", "4f", "1/3", "2/3", 0.6268]], "relaxed_in": "r²SCAN+rVV10", "starting_structure": "a calculated one, made by putting other elements into a structure from the Materials Project or the Crystallography Open Database and relaxing it with the learned potential PET-OMat"}, "values": {"filled_shells": {"Rb 4p": {"electrons_per_atom": 6.0, "centre_eV": -12.63, "lower_mark_eV": -13.0, "upper_mark_eV": -12.3}, "Pd 4d": {"electrons_per_atom": 9.4, "centre_eV": -2.29, "lower_mark_eV": -3.2, "upper_mark_eV": -1.2}, "As 4s": {"electrons_per_atom": 1.8, "centre_eV": -9.61, "lower_mark_eV": -10.1, "upper_mark_eV": -8.5}, "As 4p": {"electrons_per_atom": 4.5, "centre_eV": -1.36, "lower_mark_eV": -3.1, "upper_mark_eV": -0.4}}, "states_at_the_fermi_level_per_eV_per_atom": 0.28, "mean_states_per_eV_per_atom_in_ranges_from_the_fermi_level": {"−1.5 to 0 eV": 0.71, "−0.3 to 0 eV": 0.53, "0 to 0.3 eV": 0.42, "0 to 1.5 eV": 0.2}, "shares_at_the_fermi_level_percent": {"As 4p": 63, "Pd 4d": 24, "the rest": 13}, "states_at_the_fermi_level_per_eV_per_atom_of_its_element": {"Pd 4d": 0.54, "As 4s": 0.003, "As 4p": 0.72}}, "ground_state": {"method": "r²SCAN+rVV10", "program": "our DFT code", "energy_above_hull_meV_per_atom": 6, "magnetic_order": "antiferromagnetic", "kind_of_order_is_decided_in_this_method": false}, "notes_on_the_results": {"notes": ["Within 1.5 eV of the Fermi level the density of states, per eV and atom and averaged over about 0.1 eV, is highest (1.21) at −1.05 eV. It stays above half of that from −1.63 to −0.88 eV, which reaches beyond those 1.5 eV. Within 1.5 eV of the Fermi level it is lowest (0.006) at +0.40 eV.", "The remaining notes are on the crystal's structure and ground state.", "The magnetic order is undecided, since the lowest states are too close to rank with confidence."]}, "run_times": {"this_property": ["Our DFT code, r²SCAN+rVV10 single point with density of states (16 atoms, 147 k-points, 676-point k-mesh for the density of states, spin-polarised): 4.2 min on 16 vCPUs (Intel Xeon)."]}}